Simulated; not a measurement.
{"formula": "Li2MnSnCl6", "space_group": "R3", "property": "magnetic ground state among collinear orders", "method": {"name": "r²SCAN+U (U = 1.7 eV on Mn)", "program": "dft", "known_error": "On oxides and halides with a U in our tests, it told rightly whether a magnet has a net moment or is an antiferromagnet in 158 of 184, missed measured ordered moments by 0.3 μB on average, and gave an order to 10 of 11 that really have none. Its competing phases and elements may have used any of our builds. Put on one zero, their energies agreed within 0.13 meV per atom in nine of ten, but about one magnetic run in fifty ended in another state."}, "notes": ["The moments are spins alone, and a site's is that within a sphere whose radius is about 0.4 of its atom's shortest bond.", "The values with spin–orbit coupling rest on a further run, with no atom moved and the spins started along c. All the others leave it out.", "In our tests on five chlorides and bromides, the gap in r²SCAN with a U was up to 1.5 eV too narrow."], "caution": "Some of these results are doubtful; see the notes after them.", "values": {"magnetic_order": "antiferromagnetic", "kind_of_order_is_decided_in_this_method": true, "net_moment_μB_per_formula_unit": 0.0, "site_moments_μB": {"Mn": [4.51, -4.51]}, "with_spin_orbit": {"sizes_of_spin_moments_μB": {"Mn": 4.51}}, "without_it_on_the_same_k_points": {"sizes_of_spin_moments_μB": {"Mn": 4.51}}, "list_of_orders": [{"order": "the ground state's order (spins opposed in 2/3 of the Mn–Mn pairs at 6.60 Å and 1/3 at 7.11 Å)", "energy_meV_per_magnetic_atom": -0.7}, {"order": "spins opposed in none of the Mn–Mn pairs at 6.60 Å and all at 7.11 Å", "energy_meV_per_magnetic_atom": -0.6}, {"order": "spins opposed in 2/3 of the Mn–Mn pairs at 6.60 Å and 2/3 at 7.11 Å", "energy_meV_per_magnetic_atom": -0.2}, {"order": "parallel spins", "energy_meV_per_magnetic_atom": 0}]}, "structure": {"cell": {"a": 6.596, "c": 18.017}, "sites": [["Li", "3a", 0, 0, 0], ["Li", "3a", 0, 0, 0.4956], ["Mn", "3a", 0, 0, 0.6922], ["Sn", "3a", 0, 0, 0.199], ["Cl", "9b", 0.0058, 0.341, 0.7604], ["Cl", "9b", 0.0166, 0.6238, 0.2662]], "relaxed_in": "r²SCAN+U (U = 1.7 eV on Mn)", "starting_structure": "a calculated one from the Alexandria database"}, "ground_state": {"method": "r²SCAN+U", "program": "dft", "energy_above_hull_meV_per_atom": 40}, "notes_on_the_results": {"notes": ["By their coarse meshes of k-points, the list's energies can be several meV off.", "The lowest orders that were compared lie within 1 meV per magnetic atom of each other, so in this method the crystal would order only below about 10 K, if at all, unless other pairs of spins couple more strongly.", "Spins are opposed in 2/3 of the Mn–Mn pairs at 6.60 Å and in 1/3 at 7.11 Å. The spins form alternating (101) layers, 5.4 Å apart. With its spins parallel, the net moment is 5.00 μB per formula unit, which counts the spin outside the spheres too.", "This is the lowest state found from four collinear starts. The list's distances and energies, per Mn, are from rougher runs with fewer k-points, on the structure relaxed from parallel spins. With the full k-points, and relaxed only where that promised a gain, this state lies 0.7 meV per Mn below parallel spins. Relaxing this order promised next to no gain, so its structure is the one to which the parallel start relaxed."]}}